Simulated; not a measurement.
{"material": "amorphous Si₅₆Al₃₀P₁₄ oxide", "family": "silicate glasses and oxynitrides", "design": {"base": "Si", "second": "P", "second_percent": 14, "third": "Al", "third_percent": 30, "fourth": null, "fourth_percent": 0, "nitrogen": 0}, "nominal_atomic_percent": {"Al": 10.27, "O": 65.75, "P": 4.79, "Si": 19.18}, "method": "One cell of this glass, which learned potentials quenched from the melt and DFT then relaxed. One cell's values scatter about the glass's. Springs kept the hot anions from pairing. So fast a quench leaves more disorder than a real glass has, and the composition may really crystallise or unmix. VASP then calculated the cells in r²SCAN+rVV10 at one k-point, without spin. A learned potential proposes how the ions follow a strain or a field, and directions in which it slides are pinned. That can leave one cell's modulus a fifth too high. The moduli are Voigt's averages, an upper bound. Neighbours are counted within 1.32 times the cation's usual distance to its three nearest anions, and their means are over the cations. The mean bond length averages each kind of bond's median. The formation energy is from the elements' crystals and molecules, with no correction. The electrons' responses are plain r²SCAN's. The spectrum is of independent electrons on a finer mesh, with the empty bands raised by HSE06's shift. Tauc's line is fitted where α is 30,000 to 200,000 per cm, and no gap is given where it ends well below the cells' lowest transitions. The index is at 633 nm, from ε∞ in a finite field, with that spectrum's dispersion.", "check_against_measurements": {"summary": "Against measurements on dense films and bulk glasses of oxides and oxynitrides, this method's mean error, and its root-mean-square error in a change, were: density 1% low and 5% (45 cases); Young's modulus 18% low and 21% (29 cases); index 1% high and 3% (34 cases); dielectric constant κ 3% low and 37% (76 cases); Tauc gap 13% low and 23% (31 cases, and 1 with no value). Over amorphous materials of all sorts, they were 1% high and 2% for 50 bond lengths, and 1% high and 13% for 53 coordination numbers. No formation energy or thermal conductivity was compared.", "properties": {"density": {"bar": "met", "least_change_taken_as_resolved": "12%"}, "Young's modulus": {"bar": "missed, with an error in a change of 21% (23% among films), against a bar of 11% and 64% for predicting no change", "least_change_taken_as_resolved": "26%"}, "refractive index": {"bar": "missed, with an error in a change of 4.1% among films, against a bar of 3.5% and 19% for predicting no change", "least_change_taken_as_resolved": "7%"}, "dielectric constant κ": {"bar": "missed, with an error in a change of 37% (45% among films), against a bar of 15% and 90% for predicting no change", "least_change_taken_as_resolved": "57%"}, "Tauc gap": {"bar": "missed, with an error in a change of 23%, against a bar of 9% and 39% for predicting no change", "least_change_taken_as_resolved": "26%"}, "mean bond length": {"bar": "missed, with an error in a change of 2.7% among films, against a bar of 2% and 22% for predicting no change", "least_change_taken_as_resolved": "4%"}, "mean coordination number": {"bar": "missed, with an error in a change of 13% (15% among films), against a bar of 10% and 69% for predicting no change", "least_change_taken_as_resolved": "17%"}}}, "atoms_in_the_cell": {"Al": 11, "O": 67, "P": 5, "Si": 19}, "density_g_per_cm3": 2.436, "youngs_modulus_gpa": 82.133, "mean_coordination": 4.029, "mean_bond_length_angstrom": 1.649, "formation_energy_ev_per_atom": -2.946, "static_dielectric_constant": 4.558, "refractive_index": 1.51, "tauc_gap_ev": 7.079, "bulk_modulus_gpa": 53.163, "shear_modulus_gpa": 33.051, "electronic_dielectric_constant": 2.254, "hse06_gap_between_levels_at_gamma_ev": 6.17, "failures": [], "structure_from_the_learned_potential": {"cubic_cell_side_angstrom": 11.184, "positions_angstrom": {"Al": [[8.202, 2.091, 1.382], [0.941, 7.833, 4.66], [7.418, 8.846, 10.122], [5.912, 3.6, 10.644], [0.212, 7.353, 9.066], [1.452, 1.031, 2.573], [9.931, 10.141, 5.235], [9.646, 7.282, 3.86], [0.99, 5.407, 3.124], [0.102, 3.091, 6.29], [3.074, 9.998, 1.053]], "O": [[2.458, 5.455, 4.034], [3.232, 5.866, 6.605], [6.309, 7.788, 6.498], [0.285, 10.908, 5.11], [8.184, 5.91, 7.01], [8.817, 0.897, 0.301], [6.275, 7.283, 1.939], [4.089, 3.882, 5.233], [6.822, 0.228, 4.765], [7.796, 1.347, 9.136], [6.821, 9.711, 2.958], [10.257, 2.905, 4.826], [5.011, 5.04, 10.779], [8.932, 10.663, 3.86], [2.811, 3.952, 0.461], [3.183, 1.861, 10.048], [2.129, 8.718, 0.429], [2.49, 10.88, 6.195], [2.316, 10.788, 2.321], [6.524, 9.453, 0.339], [9.425, 5.531, 0.648], [7.979, 5.442, 9.615], [8.461, 7.987, 8.45], [1.586, 1.797, 1.015], [9.188, 10.067, 6.808], [1.429, 4.124, 6.02], [2.533, 6.341, 10.714], [4.212, 9.772, 4.541], [6.593, 1.645, 6.929], [6.218, 5.343, 5.592], [1.9, 7.93, 6.14], [3.906, 6.125, 1.637], [8.602, 7.875, 10.965], [7.512, 3.588, 0.357], [9.69, 3.442, 10.278], [9.721, 7.63, 2.16], [0.28, 3.841, 2.838], [10.92, 1.405, 2.888], [4.98, 10.072, 6.98], [3.902, 7.909, 7.731], [1.135, 6.391, 1.739], [1.001, 3.064, 9.854], [4.41, 9.117, 2.04], [5.226, 0.779, 9.134], [7.338, 0.944, 2.453], [10.296, 6.117, 8.634], [10.397, 1.126, 9.36], [11.155, 6.358, 4.203], [6.057, 3.267, 8.96], [6.325, 2.831, 4.583], [9.11, 3.033, 2.556], [10.457, 3.291, 7.776], [2.154, 8.351, 3.529], [5.619, 4.898, 3.149], [10.928, 8.922, 8.506], [1.965, 1.372, 4.308], [0.946, 1.566, 6.614], [6.073, 8.748, 8.997], [8.729, 10.189, 9.499], [10.502, 8.581, 4.749], [1.745, 6.914, 8.377], [4.53, 1.031, 5.496], [8.11, 7.0, 4.62], [4.593, 7.297, 3.864], [4.054, 10.972, 11.122], [5.316, 2.016, 0.133], [0.02, 7.36, 10.913]], "P": [[2.664, 7.159, 7.21], [1.422, 0.635, 5.529], [7.519, 11.005, 3.447], [4.45, 1.079, 10.451], [10.44, 2.795, 3.298]], "Si": [[8.737, 6.323, 8.444], [6.083, 8.883, 1.729], [2.067, 2.68, 10.998], [9.425, 9.322, 8.195], [6.414, 1.799, 8.502], [7.218, 6.57, 5.886], [6.057, 1.505, 5.442], [5.547, 4.257, 4.645], [1.556, 7.242, 0.485], [5.122, 6.349, 2.65], [9.694, 7.143, 0.651], [4.066, 10.708, 5.822], [3.707, 8.627, 3.556], [2.742, 4.768, 5.442], [8.973, 0.623, 9.933], [5.405, 8.608, 7.571], [8.686, 4.558, 10.794], [3.591, 5.349, 0.247], [10.724, 2.743, 9.24]]}}, "structure_relaxed_by_dft": {"cubic_cell_side_angstrom": 11.194, "positions_angstrom": {"Al": [[8.202, 2.092, 1.388], [0.937, 7.835, 4.65], [7.43, 8.849, 10.122], [5.933, 3.612, 10.667], [0.21, 7.367, 9.078], [1.469, 1.026, 2.592], [9.934, 10.141, 5.238], [9.652, 7.288, 3.863], [0.992, 5.405, 3.121], [0.098, 3.075, 6.29], [3.097, 10.013, 1.054]], "O": [[2.459, 5.464, 4.034], [3.209, 5.853, 6.623], [6.307, 7.798, 6.496], [0.278, 10.911, 5.138], [8.18, 5.924, 7.024], [8.796, 0.906, 0.289], [6.289, 7.296, 1.945], [4.095, 3.89, 5.23], [6.808, 0.23, 4.762], [7.81, 1.329, 9.106], [6.828, 9.729, 2.959], [10.269, 2.885, 4.826], [5.021, 5.045, 10.789], [8.927, 10.677, 3.879], [2.814, 3.97, 0.453], [3.191, 1.866, 10.073], [2.145, 8.727, 0.444], [2.487, 10.883, 6.214], [2.35, 10.804, 2.331], [6.541, 9.463, 0.333], [9.449, 5.539, 0.645], [7.98, 5.451, 9.634], [8.46, 7.998, 8.469], [1.61, 1.813, 1.045], [9.182, 10.073, 6.809], [1.429, 4.098, 5.998], [2.545, 6.361, 10.713], [4.205, 9.775, 4.552], [6.57, 1.66, 6.927], [6.225, 5.35, 5.584], [1.893, 7.912, 6.129], [3.915, 6.145, 1.63], [8.615, 7.883, 10.973], [7.528, 3.591, 0.371], [9.691, 3.447, 10.276], [9.737, 7.641, 2.165], [0.28, 3.838, 2.852], [10.944, 1.399, 2.892], [4.983, 10.082, 6.99], [3.898, 7.911, 7.701], [1.146, 6.371, 1.725], [0.994, 3.054, 9.879], [4.424, 9.13, 2.044], [5.231, 0.793, 9.152], [7.353, 0.943, 2.462], [10.299, 6.132, 8.652], [10.402, 1.125, 9.366], [11.162, 6.361, 4.191], [6.08, 3.273, 8.986], [6.325, 2.833, 4.571], [9.131, 3.018, 2.556], [10.471, 3.293, 7.779], [2.15, 8.359, 3.524], [5.622, 4.905, 3.139], [10.931, 8.929, 8.506], [1.961, 1.354, 4.33], [0.943, 1.555, 6.632], [6.07, 8.736, 9.008], [8.733, 10.193, 9.506], [10.511, 8.585, 4.75], [1.744, 6.939, 8.379], [4.518, 1.03, 5.492], [8.12, 7.015, 4.629], [4.594, 7.303, 3.87], [4.077, 10.994, 11.144], [5.328, 2.027, 0.14], [0.025, 7.379, 10.925]], "P": [[2.658, 7.159, 7.206], [1.416, 0.622, 5.55], [7.519, 11.018, 3.458], [4.461, 1.091, 10.47], [10.457, 2.785, 3.3]], "Si": [[8.736, 6.331, 8.459], [6.095, 8.898, 1.726], [2.069, 2.688, 11.019], [9.425, 9.332, 8.2], [6.421, 1.805, 8.505], [7.219, 6.58, 5.889], [6.045, 1.512, 5.436], [5.553, 4.264, 4.636], [1.562, 7.25, 0.486], [5.129, 6.363, 2.649], [9.71, 7.156, 0.652], [4.065, 10.715, 5.832], [3.708, 8.636, 3.556], [2.74, 4.764, 5.44], [8.974, 0.618, 9.933], [5.405, 8.613, 7.575], [8.698, 4.565, 10.808], [3.599, 5.365, 0.242], [10.732, 2.743, 9.245]]}}, "run_times": ["melt and quench on the learned potential PET-MAD-S 1.6, 2 runs (102 atoms): 3,946 to 3,976 s each on 4 vCPUs (Intel Xeon).", "r²SCAN+rVV10 relaxation in VASP, 6 runs (97 to 102 atoms): 335 to 932 s each on 16 vCPUs (AMD EPYC, Intel Xeon).", "r²SCAN response to a field in VASP, 4 runs (97 to 102 atoms): 711 to 1,634 s each on 16 vCPUs (AMD EPYC, Intel Xeon).", "r²SCAN+rVV10 force constants in VASP, 4 runs (97 to 102 atoms): 444 to 642 s each on 16 vCPUs (AMD EPYC, Intel Xeon).", "r²SCAN+rVV10 elastic constants in VASP, 6 runs (97 to 102 atoms): 574 to 1,119 s each on 16 vCPUs (AMD EPYC, Intel Xeon).", "HSE06 levels in VASP, 4 runs (97 to 102 atoms): 93 to 120 s each on 16 vCPUs (AMD EPYC).", "r²SCAN optical spectrum in VASP, 4 runs (97 to 102 atoms): 362 to 633 s each on 16 vCPUs (AMD EPYC, Intel Xeon).", "melt and quench on the learned potential PET-MAD-S 1.6 (with VASP's single points, to correct its pressure), 4 runs (97 to 102 atoms): 5,242 to 6,577 s each on 4 vCPUs (AMD EPYC).", "r²SCAN response to a field in VASP (again, by damped steps, as the Born charges had missed their sum rule) (97 atoms): 1,944 s on 16 vCPUs (AMD EPYC)."]}